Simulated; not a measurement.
{"formula": "CrV5O12", "space_group": "C2", "property": "relaxed structure and formation energy", "method": {"name": "r²SCAN+U (U = 1 eV on Cr and 1 eV on V)", "program": "dft", "known_error": "On oxides and halides with a U in our tests, it missed measured formation enthalpies by 0.03 eV per atom and volumes by 1% on average. Its competing phases and elements may have used one too. Put on one zero, their energies agreed within 0.13 meV per atom in nine of ten, but about one magnetic run in fifty ended in another state."}, "notes": ["A learned potential took the relaxation's first steps, and DFT finished it. No distortion of lower symmetry was looked for, except any that an order of spins or orbitals brings, so the crystal may be unstable against one.", "The hull is built from a list of measured and predicted phases of these elements, in the same method. Most of those were relaxed by a learned potential and then loosely by DFT, which in a few left the potential's cell as it was.", "The energies of the metals with a U, and of O₂, F₂ and Cl₂, each have a shift that is fitted to measured formation enthalpies.", "A label such as V1 counts that element's sites, in the structure's order.", "The formation energy is relative to Cr's fitted energy, V's fitted energy and O₂'s fitted energy.", "Our list of phases has no other structure of this formula, so none was compared.", "In our tests on oxides, the gap in r²SCAN with a U missed measured ones by 0.5 eV on average, and was about as often too wide as too narrow.", "r²SCAN+U can choose the wrong magnetic order, or give one to a crystal that really has none."], "caution": "Some of these results are doubtful; see the notes after them.", "values": {"formation_energy_eV_per_atom": -2.373, "energy_above_hull_meV_per_atom": 59, "band_gap_eV": 0.97, "gap_is_direct": false, "least_direct_gap_eV": 0.99, "density_g_per_cm3": 3.54, "volume_Å3_per_atom": 13.01, "magnetic_order": "ferromagnetic", "kind_of_order_is_decided_in_this_method": true, "net_moment_μB_per_formula_unit": 7.0, "dimensions_of_bonding": 3, "is_polar": true, "nearest_neighbours_Å": {"V–O": 1.68, "Cr–O": 1.97}, "neighbours": {"Cr": "6 O (2 at 1.97, 2 at 2.00 and 2 at 2.02 Å)", "V1": "6 O (4 at 1.93 and 2 at 2.06 Å) [VO₆ octahedron, angles 79 to 99°]", "V2": "4 O at 1.68 to 1.76 Å [VO₄ tetrahedron, angles 104 to 113°]", "V3": "5 O (4 at 1.68 to 1.92 and 1 at 2.23 Å) [distorted VO₅ trigonal bipyramid]", "O1": "2 V at 1.83 and 1.93 Å and 1 Cr at 1.97 Å", "O2 and O6": "2 V (1 at 1.74 to 1.76 and 1 at 2.06 to 2.23 Å) and 1 Cr at 2.00 to 2.02 Å", "O3 and O5": "2 V (1 at 1.68 and 1 at 1.92 to 1.93 Å) (146 to 149° apart)", "O4": "2 V at 1.70 and 1.86 Å (127° apart)"}, "shortest_distances_of_other_pairs_Å": {"Cr–V": 3.04, "V–V": 3.19}, "lowest_mixture_of_other_formulas": [{"formula": "VO2", "space_group": "P2_1/c", "share_of_atoms": 0.667, "formation_energy_eV_per_atom": -2.465, "structure_is_from": "our own calculations"}, {"formula": "CrVO4", "space_group": "Cmcm", "share_of_atoms": 0.333, "formation_energy_eV_per_atom": -2.367, "structure_is_from": "the Materials Project"}], "energy_above_that_mixture_meV_per_atom": 59}, "structure": {"cell": {"a": 10.219, "b": 8.973, "c": 5.443, "beta": 110.25}, "sites": [["Cr", "2a", 0, 0.0005, 0], ["V", "2b", 0, 0.1624, 0.5], ["V", "4c", 0.208, 0.679, 0.0279], ["V", "4c", 0.2185, 0.4689, 0.5635], ["O", "4c", 0.098, 0.0096, 0.3818], ["O", "4c", 0.113, 0.1573, 0.8954], ["O", "4c", 0.1307, 0.3087, 0.4647], ["O", "4c", 0.1368, 0.6076, 0.721], ["O", "4c", 0.1585, 0.5757, 0.2379], ["O", "4c", 0.1641, 0.8668, 0.0492]], "relaxed_in": "r²SCAN+U (U = 1 eV on Cr and 1 eV on V)", "before_relaxation": {"source": "a calculated one from the Alexandria database", "space_group": "C2", "cell": {"a": 10.454, "b": 9.172, "c": 5.547, "beta": 109.88}, "sites": [["Cr", "2a", 0, 0, 0], ["V", "2b", 0, 0.1624, 0.5], ["V", "4c", 0.2099, 0.679, 0.0351], ["V", "4c", 0.2205, 0.4684, 0.5701], ["O", "4c", 0.098, 0.011, 0.3795], ["O", "4c", 0.1129, 0.1561, 0.8933], ["O", "4c", 0.1302, 0.3109, 0.4664], ["O", "4c", 0.1397, 0.6074, 0.7297], ["O", "4c", 0.1605, 0.5769, 0.246], ["O", "4c", 0.1651, 0.8665, 0.0536]]}}, "notes_on_the_results": {"notes": ["Through its 6 O, Cr shares edges with 4 V, and corners with 4 V. Through its 6 O, V1 shares edges with 2 Cr, and corners with 6 V (V–O–V 114 to 149°). Through its 4 O, V2 shares corners with 2 Cr and 4 V (V–O–V 113 to 146°). Through its 5 O, V3 shares an edge with 1 Cr, and corners with 5 V (V–O–V 113 to 149°).", "Occupations of the d shells' natural orbitals, out of 1 for each spin, with U = 1 eV on Cr and 1 eV on V: Cr, majority 0.97 × 3, 0.33, 0.28 and minority 0.24, 0.21, 0.09 × 2, 0.08; V1, majority 0.90, 0.89, 0.31, 0.23, 0.18 and minority 0.24, 0.20, 0.12, 0.08 × 2; V2, majority 0.39, 0.37, 0.35, 0.33, 0.28 and minority 0.34, 0.33, 0.31, 0.26, 0.25; V3, majority 0.95, 0.37, 0.34, 0.31, 0.24 and minority 0.28, 0.25, 0.22, 0.17, 0.09.", "The electrons with a U may settle in several states, and this is the lowest that a search found in this cell.", "The band gap is indirect, from a point near k = (0.8, 0, 0.22) to the zone-boundary point k = (1, 0, −0.5). Both edges of the gap belong to the majority spin. The least direct gap within one spin lies at the zone-boundary point k = (1, 0, −0.5). Here k is in the reciprocal axes of the conventional cell."]}, "run_times": {"relaxation_and_ground_state": ["The learned potential PET-OMat, first guess at the structure, which DFT may not use (18 atoms): 12 s on 4 vCPUs (AMD EPYC).", "r²SCAN+U single point, 5 runs (18 atoms): from 22 s (30 k-points, spin-polarised, light settings) to 48 s (90 k-points, light settings) on 4 vCPUs, summing to 2.6 min.", "r²SCAN+U single point, 27 runs (spin-polarised): from 16 s (18 atoms, 90 k-points, light settings) to 86 s (36 atoms, 98 k-points) on 16 vCPUs (AMD EPYC), summing to 14 min.", "r²SCAN+U search for the lowest filling of the orbitals, 2 runs (18 atoms, 12 k-points, spin-polarised, light settings): 21 to 84 s each on 4 vCPUs.", "r²SCAN+U relaxation, 5 runs (spin-polarised): from 19 s (18 atoms, 36 k-points, 8 steps) to 83 s (36 atoms, 30 k-points, 6 steps) on 16 vCPUs (AMD EPYC), summing to 4.0 min.", "r²SCAN+U single point with band energies, 2 runs (18 atoms, 196 k-points, spin-polarised): 36 s (bands at 16 k-points) and 39 s (bands at 81 k-points) on 16 vCPUs (AMD EPYC).", "Together these used 5.3 vCPU-hours."]}}